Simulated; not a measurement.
{"material": "amorphous Ga₀.₇Zr₀.₃O₁.₆₅ on Ge", "family": "amorphous insulators on silicon, germanium and other cubic channels", "design": {"channel": "Ge", "host": "Ga", "guest": "Zr", "share": 0.3, "nitrogen": 0}, "what": "one periodic stack of amorphous Ga₀.₇Zr₀.₃O₁.₆₅ and Ge(001), with two interfaces", "formula": "Ga38Zr16Ge88O105", "method": "A stack is periodic, with two abrupt interfaces on Ge(001), and has no native oxide, interlayer, hydrogen or fixed charge. The insulator has just enough extra anions to take the electrons of the faces' cut bonds. The insulator was melted and quenched between the faces by the learned potential PET-MAD, with every mass set to 25 u, under restraints that keep the channel whole, its back bonds free of anions, the anions apart and the film unpolarised. Then r²SCAN relaxed it for up to about eight steps at one k-point, with the channel's inner planes held, and lined up the two sides by the potentials at their atoms. The insulator's edges are medians over 6 cells of the glass alone, which PET-MAD quenched and r²SCAN relaxed. They are from PBE0 with 1/ε∞ of exact exchange, in one snapshot of PET-MAD's zero-point and 300 K vibrations. The channel's edges are HSE06's at r²SCAN's lattice, with the valence edge raised as spin–orbit coupling raises r²SCAN's. The code is our DFT code, but for the channel's lattice and spin–orbit shift and the glass's ε∞, which are VASP's.", "check_against_measurements": {"summary": "This method failed its check, against internal photoemission from one group on 12 channels and photoemission from seven groups on silicon. Between channels, a change in the insulator's conduction edge over the channel's valence edge was 0.68 eV off (root mean square), where 0.5 was allowed and predicting no change gives 0.70. A change of insulator was 0.69 eV off for electrons, against 0.64, and 0.87 for holes, against 0.92. Without silica, both were about twice as far off as predicting no change. Against internal photoemission, the conduction edges of insulators other than silica lay 0.5 eV too low on silicon, on average, and 0.5 eV too high on germanium. Barriers for holes were 0.7 eV too high on average, and Al₂O₃'s and HfO₂'s on silicon 0.9 to 2.3 eV too high. Nine of the alloy channels weren't compared, SiGe among them. The channel's gap, which the barrier for electrons subtracts, is unchecked, as are the density, the permittivity and the bonds.", "properties": {}}, "caveats": ["The potential feels no long-range field, and it sets where the ions near the interface end up, and so the interface's dipole. Melting eight pairs again in r²SCAN moved their mean barriers by up to 0.7 eV, and the standard errors leave that out.", "A stack has a gap if r²SCAN gives it over 0.3 eV at its one k-point. The others are averaged in, and the mean is unsound if they are the majority.", "By our own rule, a cell is partly crystallised if its cations' strongest Bragg peak is over half a perfect crystal's. Glassy ones have 0.15 to 0.4 of it, and some lie between.", "The hybrid's gaps of these glasses can miss those of real films by about 2 eV either way. Silica's is 9.9 eV against a measured 8.9 (Afanas'ev and Stesmans, 2000)."], "this_stack": {"electron_barrier_ev": 1.537, "hole_barrier_ev": 3.148, "r2scan_gap_at_one_k_point_ev": 0.582}, "mean_of_all_stacks": {"electron_barrier_ev": 1.096, "hole_barrier_ev": 3.588, "percent_with_a_gap": 100.0}, "partly_crystallised": false, "strongest_bragg_peak_of_the_cations": 0.267, "mean_atom_of_the_channel_faces": {"bonds_to_insulator_anions": 2.0, "bonds_to_insulator_cations": 0.0, "bonds_along_the_face": 0.0, "share_with_under_four_bonds": 0.062}, "largest_force_left_ev_angstrom": 0.122, "quench_ps": 14.4, "structure_from_learned_potential": {"lattice_angstrom": [[11.361, 0.0, 0.0], [0.0, 11.361, 0.0], [0.0, 0.0, 33.909]], "sites_fractional": [["Ge", 0.0193, 0.0226, 0.4197], ["Ge", 0.2281, 0.2325, 0.4175], ["Ge", 0.99, 0.5009, 0.4151], ["Ge", 0.2686, 0.7743, 0.4325], ["Ge", 0.481, 0.9876, 0.4184], ["Ge", 0.7887, 0.2731, 0.4227], ["Ge", 0.5145, 0.5288, 0.429], ["Ge", 0.7366, 0.7277, 0.4134], ["Ge", 0.1285, 0.38, 0.3763], ["Ge", 0.3687, 0.1225, 0.3761], ["Ge", 0.131, 0.8725, 0.381], ["Ge", 0.3724, 0.634, 0.3829], ["Ge", 0.6222, 0.3767, 0.3852], ["Ge", 0.8809, 0.1299, 0.3768], ["Ge", 0.6231, 0.8768, 0.3773], ["Ge", 0.8699, 0.6193, 0.3705], ["Ge", 0.0026, 0.2545, 0.3347], ["Ge", 0.2461, 0.9966, 0.3352], ["Ge", 0.0028, 0.7533, 0.3364], ["Ge", 0.2566, 0.506, 0.3373], ["Ge", 0.5019, 0.2515, 0.3387], ["Ge", 0.7513, 0.0028, 0.3367], ["Ge", 0.4991, 0.7488, 0.3365], ["Ge", 0.7405, 0.4905, 0.3351], ["Ge", 0.125, 0.125, 0.2932], ["Ge", 0.375, 0.375, 0.2932], ["Ge", 0.125, 0.625, 0.2932], ["Ge", 0.375, 0.875, 0.2932], ["Ge", 0.625, 0.125, 0.2932], ["Ge", 0.875, 0.375, 0.2932], ["Ge", 0.625, 0.625, 0.2932], ["Ge", 0.875, 0.875, 0.2932], ["Ge", 0.0, 0.0, 0.2513], ["Ge", 0.25, 0.25, 0.2513], ["Ge", 0.0, 0.5, 0.2513], ["Ge", 0.25, 0.75, 0.2513], ["Ge", 0.5, 0.0, 0.2513], ["Ge", 0.75, 0.25, 0.2513], ["Ge", 0.5, 0.5, 0.2513], ["Ge", 0.75, 0.75, 0.2513], ["Ge", 0.125, 0.375, 0.2094], ["Ge", 0.375, 0.125, 0.2094], ["Ge", 0.125, 0.875, 0.2094], ["Ge", 0.375, 0.625, 0.2094], ["Ge", 0.625, 0.375, 0.2094], ["Ge", 0.875, 0.125, 0.2094], ["Ge", 0.625, 0.875, 0.2094], ["Ge", 0.875, 0.625, 0.2094], ["Ge", 0.0, 0.25, 0.1675], ["Ge", 0.25, 0.0, 0.1675], ["Ge", 0.0, 0.75, 0.1675], ["Ge", 0.25, 0.5, 0.1675], ["Ge", 0.5, 0.25, 0.1675], ["Ge", 0.75, 0.0, 0.1675], ["Ge", 0.5, 0.75, 0.1675], ["Ge", 0.75, 0.5, 0.1675], ["Ge", 0.125, 0.125, 0.1256], ["Ge", 0.375, 0.375, 0.1256], ["Ge", 0.125, 0.625, 0.1256], ["Ge", 0.375, 0.875, 0.1256], ["Ge", 0.625, 0.125, 0.1256], ["Ge", 0.875, 0.375, 0.1256], ["Ge", 0.625, 0.625, 0.1256], ["Ge", 0.875, 0.875, 0.1256], ["Ge", 0.0031, 0.0017, 0.0814], ["Ge", 0.2479, 0.2475, 0.0834], ["Ge", 0.0171, 0.4881, 0.0844], ["Ge", 0.2522, 0.7465, 0.0833], ["Ge", 0.51, 0.9942, 0.0826], ["Ge", 0.7573, 0.2444, 0.0823], ["Ge", 0.5061, 0.5006, 0.0845], ["Ge", 0.7555, 0.7428, 0.0824], ["Ge", 0.1253, 0.3601, 0.0364], ["Ge", 0.3742, 0.1179, 0.0444], ["Ge", 0.1308, 0.8727, 0.0409], ["Ge", 0.3848, 0.6256, 0.0431], ["Ge", 0.6409, 0.3835, 0.0436], ["Ge", 0.8852, 0.1278, 0.0359], ["Ge", 0.6419, 0.8739, 0.0388], ["Ge", 0.8939, 0.613, 0.0449], ["Ge", 0.9831, 0.2544, 0.9801], ["Ge", 0.2775, 0.9741, 0.9996], ["Ge", 0.9958, 0.7529, 0.0011], ["Ge", 0.2897, 0.474, 0.0029], ["Ge", 0.4942, 0.2641, 0.0111], ["Ge", 0.7923, 0.9692, 0.9931], ["Ge", 0.4908, 0.7677, 0.001], ["Ge", 0.7867, 0.4865, 0.9987], ["Ga", 0.6007, 0.6453, 0.8316], ["O", 0.9882, 0.0973, 0.7597], ["O", 0.4828, 0.5876, 0.8], ["O", 0.8426, 0.518, 0.5013], ["Ga", 0.2077, 0.4795, 0.7514], ["O", 0.119, 0.1349, 0.4366], ["O", 0.7864, 0.2189, 0.4711], ["O", 0.5657, 0.6057, 0.724], ["Ga", 0.4853, 0.2759, 0.6359], ["Zr", 0.6822, 0.4721, 0.6158], ["O", 0.1764, 0.4335, 0.8837], ["O", 0.5832, 0.3233, 0.8098], ["O", 0.8197, 0.7673, 0.4538], ["O", 0.3047, 0.7888, 0.6032], ["O", 0.2541, 0.4711, 0.8027], ["Ga", 0.121, 0.9546, 0.6998], ["Ga", 0.8991, 0.4583, 0.7781], ["Ga", 0.7639, 0.3625, 0.9183], ["Ga", 0.7324, 0.2684, 0.6817], ["Ga", 0.1373, 0.3979, 0.8316], ["O", 0.3437, 0.2043, 0.6141], ["Ga", 0.0828, 0.1048, 0.5598], ["Ga", 0.1776, 0.1824, 0.6349], ["O", 0.1299, 0.3214, 0.665], ["O", 0.0975, 0.3243, 0.9538], ["O", 0.2488, 0.7413, 0.8924], ["Ga", 0.2171, 0.3096, 0.5064], ["O", 0.4143, 0.3819, 0.9843], ["Ga", 0.8621, 0.9846, 0.6426], ["O", 0.9673, 0.7831, 0.8035], ["O", 0.0853, 0.2457, 0.8229], ["Ga", 0.8844, 0.2487, 0.6006], ["O", 0.3527, 0.3488, 0.5379], ["O", 0.0058, 0.4839, 0.8186], ["O", 0.1836, 0.0381, 0.6036], ["Zr", 0.5019, 0.9086, 0.8588], ["Zr", 0.175, 0.6942, 0.6289], ["O", 0.6381, 0.5455, 0.5595], ["Zr", 0.1715, 0.6061, 0.9123], ["Zr", 0.8781, 0.57, 0.8574], ["O", 0.1922, 0.8472, 0.6662], ["O", 0.6003, 0.1849, 0.6629], ["O", 0.869, 0.8397, 0.6151], ["Ga", 0.8628, 0.0575, 0.7245], ["O", 0.0542, 0.9003, 0.9004], ["Ga", 0.6837, 0.2704, 0.7737], ["O", 0.8747, 0.422, 0.8873], ["O", 0.3187, 0.9747, 0.8676], ["O", 0.5589, 0.747, 0.8751], ["O", 0.4813, 0.505, 0.4786], ["O", 0.7266, 0.6388, 0.653], ["O", 0.0056, 0.6537, 0.6633], ["O", 0.1468, 0.3269, 0.7422], ["O", 0.0234, 0.6505, 0.8816], ["O", 0.8365, 0.3424, 0.5598], ["Ga", 0.0194, 0.3112, 0.7071], ["Ga", 0.1943, 0.295, 0.9119], ["Ga", 0.2594, 0.4257, 0.6674], ["O", 0.6065, 0.304, 0.5093], ["O", 0.8164, 0.723, 0.8973], ["O", 0.4942, 0.0298, 0.9095], ["Zr", 0.4983, 0.3476, 0.9227], ["O", 0.1166, 0.9889, 0.829], ["Ga", 0.3348, 0.0783, 0.9106], ["O", 0.3192, 0.2494, 0.835], ["Ga", 0.6235, 0.1043, 0.9299], ["O", 0.4575, 0.091, 0.7247], ["O", 0.753, 0.0075, 0.6847], ["O", 0.5536, 0.0682, 0.4542], ["Ga", 0.294, 0.9079, 0.7782], ["O", 0.3134, 0.5128, 0.7122], ["O", 0.0024, 0.9609, 0.546], ["O", 0.5999, 0.8334, 0.7159], ["O", 0.8822, 0.2192, 0.7016], ["O", 0.9018, 0.3825, 0.4374], ["Ga", 0.682, 0.6988, 0.6999], ["O", 0.9675, 0.1199, 0.9524], ["O", 0.3848, 0.8718, 0.9837], ["Zr", 0.9102, 0.3356, 0.506], ["O", 0.2589, 0.5408, 0.9581], ["Ga", 0.8171, 0.7519, 0.7782], ["O", 0.8466, 0.352, 0.9696], ["O", 0.4069, 0.3306, 0.7559], ["O", 0.7451, 0.0232, 0.5205], ["O", 0.1165, 0.8917, 0.7508], ["O", 0.8758, 0.7268, 0.5316], ["O", 0.2166, 0.1638, 0.5341], ["O", 0.9357, 0.4527, 0.7244], ["Ga", 0.0769, 0.0453, 0.9228], ["O", 0.6927, 0.5598, 0.8651], ["O", 0.3824, 0.8847, 0.4402], ["O", 0.2285, 0.0268, 0.9522], ["O", 0.7155, 0.116, 0.76], ["O", 0.6604, 0.7579, 0.7955], ["O", 0.5487, 0.7078, 0.9583], ["O", 0.35, 0.8085, 0.7392], ["Zr", 0.4949, 0.7438, 0.7605], ["Ga", 0.8977, 0.0311, 0.5076], ["Ga", 0.9665, 0.6097, 0.7122], ["O", 0.2425, 0.5356, 0.6308], ["Zr", 0.5169, 0.4248, 0.531], ["O", 0.1649, 0.1445, 0.8902], ["O", 0.818, 0.5854, 0.7978], ["O", 0.3467, 0.2399, 0.9229], ["Ga", 0.1078, 0.7436, 0.7784], ["O", 0.9519, 0.9704, 0.4614], ["O", 0.0487, 0.2164, 0.6006], ["Zr", 0.5727, 0.0088, 0.6904], ["O", 0.4452, 0.8771, 0.8039], ["O", 0.8353, 0.1003, 0.609], ["Zr", 0.665, 0.6437, 0.9201], ["O", 0.4485, 0.4298, 0.8769], ["O", 0.6377, 0.9965, 0.8415], ["O", 0.7313, 0.0018, 0.9471], ["O", 0.0979, 0.6128, 0.747], ["O", 0.883, 0.0647, 0.8281], ["Ga", 0.1891, 0.8657, 0.8615], ["O", 0.2744, 0.0742, 0.7775], ["O", 0.0763, 0.3806, 0.5066], ["O", 0.8311, 0.9211, 0.7675], ["O", 0.6584, 0.3443, 0.7255], ["O", 0.9708, 0.1696, 0.5226], ["O", 0.6344, 0.6276, 0.4345], ["Ga", 0.2082, 0.1289, 0.8291], ["O", 0.5485, 0.3575, 0.5927], ["Ga", 0.9907, 0.9571, 0.794], ["O", 0.7831, 0.6022, 0.9649], ["O", 0.8445, 0.5618, 0.5969], ["O", 0.3825, 0.3174, 0.679], ["O", 0.8984, 0.8572, 0.9759], ["O", 0.0582, 0.7172, 0.5886], ["Zr", 0.3203, 0.1875, 0.7324], ["O", 0.8402, 0.3116, 0.7898], ["Ga", 0.9459, 0.1936, 0.8026], ["O", 0.2909, 0.2982, 0.4584], ["Ga", 0.7434, 0.0171, 0.8033], ["Ga", 0.7937, 0.5868, 0.5467], ["O", 0.5549, 0.2036, 0.9682], ["O", 0.2238, 0.7887, 0.8122], ["O", 0.215, 0.0915, 0.6857], ["Ga", 0.9582, 0.8225, 0.5667], ["O", 0.6357, 0.4605, 0.9348], ["O", 0.0303, 0.6025, 0.452], ["Zr", 0.4233, 0.3838, 0.8187], ["Zr", 0.4984, 0.4408, 0.7149], ["Ga", 0.9583, 0.7753, 0.9152], ["O", 0.4856, 0.1079, 0.5437], ["O", 0.7941, 0.346, 0.6383], ["Zr", 0.6165, 0.1259, 0.5056], ["Ga", 0.9061, 0.6606, 0.4809], ["O", 0.9705, 0.9856, 0.6851], ["O", 0.568, 0.4447, 0.6612], ["O", 0.0512, 0.6982, 0.9552], ["O", 0.8329, 0.6973, 0.7258], ["Zr", 0.3066, 0.9367, 0.6298], ["Ga", 0.3602, 0.1916, 0.5591], ["O", 0.4715, 0.963, 0.6477], ["O", 0.6558, 0.2467, 0.9039], ["Ga", 0.8753, 0.682, 0.6312]]}, "structure_after_r2scan": {"lattice_angstrom": [[11.361, 0.0, 0.0], [0.0, 11.361, 0.0], [0.0, 0.0, 33.909]], "sites_fractional": [["Ge", 0.0183, 0.0183, 0.4193], ["Ge", 0.2273, 0.2301, 0.4168], ["Ge", 0.9846, 0.4995, 0.4157], ["Ge", 0.2697, 0.7767, 0.4405], ["Ge", 0.4803, 0.9896, 0.4175], ["Ge", 0.7842, 0.2693, 0.4219], ["Ge", 0.5079, 0.5292, 0.4273], ["Ge", 0.732, 0.7274, 0.4129], ["Ge", 0.1268, 0.3811, 0.3773], ["Ge", 0.3676, 0.1221, 0.3753], ["Ge", 0.1343, 0.8631, 0.3809], ["Ge", 0.3616, 0.6399, 0.3817], ["Ge", 0.6191, 0.3746, 0.3835], ["Ge", 0.8787, 0.127, 0.3753], ["Ge", 0.6218, 0.8776, 0.3771], ["Ge", 0.8681, 0.6194, 0.3708], ["Ge", 0.0025, 0.2547, 0.3353], ["Ge", 0.2437, 0.9939, 0.3356], ["Ge", 0.0017, 0.7521, 0.3359], ["Ge", 0.2549, 0.505, 0.3366], ["Ge", 0.4996, 0.2498, 0.3373], ["Ge", 0.7495, 0.0006, 0.3357], ["Ge", 0.497, 0.7477, 0.3368], ["Ge", 0.7401, 0.4906, 0.335], ["Ge", 0.125, 0.125, 0.2932], ["Ge", 0.375, 0.375, 0.2932], ["Ge", 0.125, 0.625, 0.2932], ["Ge", 0.375, 0.875, 0.2932], ["Ge", 0.625, 0.125, 0.2932], ["Ge", 0.875, 0.375, 0.2932], ["Ge", 0.625, 0.625, 0.2932], ["Ge", 0.875, 0.875, 0.2932], ["Ge", 0.0, 0.0, 0.2513], ["Ge", 0.25, 0.25, 0.2513], ["Ge", 0.0, 0.5, 0.2513], ["Ge", 0.25, 0.75, 0.2513], ["Ge", 0.5, 0.0, 0.2513], ["Ge", 0.75, 0.25, 0.2513], ["Ge", 0.5, 0.5, 0.2513], ["Ge", 0.75, 0.75, 0.2513], ["Ge", 0.125, 0.375, 0.2094], ["Ge", 0.375, 0.125, 0.2094], ["Ge", 0.125, 0.875, 0.2094], ["Ge", 0.375, 0.625, 0.2094], ["Ge", 0.625, 0.375, 0.2094], ["Ge", 0.875, 0.125, 0.2094], ["Ge", 0.625, 0.875, 0.2094], ["Ge", 0.875, 0.625, 0.2094], ["Ge", 0.0, 0.25, 0.1675], ["Ge", 0.25, 0.0, 0.1675], ["Ge", 0.0, 0.75, 0.1675], ["Ge", 0.25, 0.5, 0.1675], ["Ge", 0.5, 0.25, 0.1675], ["Ge", 0.75, 0.0, 0.1675], ["Ge", 0.5, 0.75, 0.1675], ["Ge", 0.75, 0.5, 0.1675], ["Ge", 0.125, 0.125, 0.1256], ["Ge", 0.375, 0.375, 0.1256], ["Ge", 0.125, 0.625, 0.1256], ["Ge", 0.375, 0.875, 0.1256], ["Ge", 0.625, 0.125, 0.1256], ["Ge", 0.875, 0.375, 0.1256], ["Ge", 0.625, 0.625, 0.1256], ["Ge", 0.875, 0.875, 0.1256], ["Ge", 0.9984, 0.0049, 0.0818], ["Ge", 0.2432, 0.2511, 0.0837], ["Ge", 0.0135, 0.4915, 0.0844], ["Ge", 0.2489, 0.7485, 0.0836], ["Ge", 0.5065, 0.9969, 0.0828], ["Ge", 0.7531, 0.2467, 0.0827], ["Ge", 0.5015, 0.5039, 0.0845], ["Ge", 0.7512, 0.7454, 0.083], ["Ge", 0.1185, 0.3623, 0.0361], ["Ge", 0.367, 0.1196, 0.0447], ["Ge", 0.1233, 0.8738, 0.0412], ["Ge", 0.3765, 0.6262, 0.0423], ["Ge", 0.6319, 0.3828, 0.0435], ["Ge", 0.8779, 0.1293, 0.0359], ["Ge", 0.6329, 0.8724, 0.0387], ["Ge", 0.886, 0.6144, 0.0452], ["Ge", 0.9743, 0.2573, 0.9816], ["Ge", 0.2678, 0.9773, 0.0003], ["Ge", 0.9847, 0.7559, 0.0019], ["Ge", 0.2783, 0.4768, 0.002], ["Ge", 0.4828, 0.2667, 0.0112], ["Ge", 0.7803, 0.9721, 0.9941], ["Ge", 0.4794, 0.7704, 0.0011], ["Ge", 0.7753, 0.4888, 0.9999], ["Ga", 0.5797, 0.6471, 0.8321], ["O", 0.9571, 0.1041, 0.7598], ["O", 0.4585, 0.5871, 0.8016], ["O", 0.8304, 0.514, 0.5003], ["Ga", 0.1763, 0.4898, 0.7515], ["O", 0.117, 0.1314, 0.4342], ["O", 0.7796, 0.2158, 0.4702], ["O", 0.5318, 0.6107, 0.7241], ["Ga", 0.4586, 0.2858, 0.6367], ["Zr", 0.6532, 0.4782, 0.6161], ["O", 0.1539, 0.4393, 0.8832], ["O", 0.5508, 0.3278, 0.8097], ["O", 0.8119, 0.7664, 0.4541], ["O", 0.2793, 0.7847, 0.6066], ["O", 0.2288, 0.4889, 0.8017], ["Ga", 0.092, 0.9603, 0.7006], ["Ga", 0.8768, 0.4612, 0.7792], ["Ga", 0.7496, 0.363, 0.9201], ["Ga", 0.7045, 0.2734, 0.6815], ["Ga", 0.1238, 0.3938, 0.8305], ["O", 0.3198, 0.2132, 0.6143], ["Ga", 0.0667, 0.1038, 0.5601], ["Ga", 0.1552, 0.1828, 0.6358], ["O", 0.0997, 0.3201, 0.6659], ["O", 0.0863, 0.3262, 0.9536], ["O", 0.231, 0.7429, 0.8915], ["Ga", 0.2063, 0.3046, 0.5055], ["O", 0.402, 0.383, 0.9837], ["Ga", 0.8339, 0.9901, 0.6424], ["O", 0.9389, 0.792, 0.8034], ["O", 0.0476, 0.2477, 0.8239], ["Ga", 0.8644, 0.2535, 0.6008], ["O", 0.34, 0.3459, 0.5369], ["O", 0.9865, 0.4819, 0.8187], ["O", 0.1656, 0.0381, 0.6043], ["Zr", 0.478, 0.908, 0.8604], ["Zr", 0.1439, 0.6936, 0.6307], ["O", 0.6232, 0.5406, 0.558], ["Zr", 0.1539, 0.6082, 0.912], ["Zr", 0.8628, 0.5722, 0.8579], ["O", 0.1599, 0.8484, 0.6679], ["O", 0.5712, 0.1904, 0.6637], ["O", 0.8422, 0.8444, 0.6148], ["Ga", 0.8336, 0.0606, 0.7243], ["O", 0.0375, 0.9032, 0.9023], ["Ga", 0.6518, 0.2767, 0.7731], ["O", 0.8575, 0.4284, 0.8891], ["O", 0.2975, 0.9747, 0.8689], ["O", 0.5384, 0.7476, 0.875], ["O", 0.4729, 0.5022, 0.4764], ["O", 0.6924, 0.6451, 0.6532], ["O", 0.9726, 0.6582, 0.6637], ["O", 0.1193, 0.3345, 0.7428], ["O", 0.0054, 0.6573, 0.8815], ["O", 0.8307, 0.3478, 0.559], ["Ga", 0.9906, 0.3132, 0.7082], ["Ga", 0.1785, 0.3004, 0.9105], ["Ga", 0.2272, 0.4257, 0.6685], ["O", 0.6001, 0.3027, 0.5097], ["O", 0.7992, 0.7246, 0.8987], ["O", 0.4771, 0.0327, 0.9095], ["Zr", 0.4834, 0.3492, 0.9226], ["O", 0.0893, 0.9927, 0.83], ["Ga", 0.3175, 0.0807, 0.9111], ["O", 0.2682, 0.2775, 0.8333], ["Ga", 0.6077, 0.1056, 0.9302], ["O", 0.4281, 0.0974, 0.7262], ["O", 0.7237, 0.0107, 0.6843], ["O", 0.5477, 0.0739, 0.4536], ["Ga", 0.2676, 0.9164, 0.7803], ["O", 0.2817, 0.5188, 0.7117], ["O", 0.9843, 0.9601, 0.5464], ["O", 0.5685, 0.8386, 0.7169], ["O", 0.8524, 0.2235, 0.7016], ["O", 0.8944, 0.3799, 0.436], ["Ga", 0.6494, 0.7033, 0.7007], ["O", 0.9533, 0.1249, 0.9527], ["O", 0.3768, 0.8786, 0.9838], ["Zr", 0.9006, 0.3336, 0.5049], ["O", 0.2469, 0.5409, 0.9566], ["Ga", 0.7904, 0.7563, 0.7783], ["O", 0.8341, 0.3562, 0.9707], ["O", 0.3791, 0.3392, 0.7564], ["O", 0.7336, 0.0204, 0.5198], ["O", 0.0867, 0.9002, 0.7516], ["O", 0.8584, 0.7213, 0.5321], ["O", 0.202, 0.1616, 0.5347], ["O", 0.9092, 0.456, 0.7248], ["Ga", 0.062, 0.0488, 0.9241], ["O", 0.6763, 0.5642, 0.8645], ["O", 0.3833, 0.8867, 0.4393], ["O", 0.2144, 0.0305, 0.9531], ["O", 0.6838, 0.1217, 0.7595], ["O", 0.6329, 0.7585, 0.7948], ["O", 0.5308, 0.7119, 0.9571], ["O", 0.322, 0.8188, 0.7402], ["Zr", 0.4663, 0.7515, 0.7611], ["Ga", 0.8855, 0.0308, 0.5062], ["Ga", 0.9346, 0.6138, 0.7128], ["O", 0.2069, 0.5335, 0.6314], ["Zr", 0.5036, 0.4222, 0.5295], ["O", 0.1469, 0.1473, 0.8901], ["O", 0.8009, 0.5923, 0.798], ["O", 0.3313, 0.2433, 0.9199], ["Ga", 0.0796, 0.752, 0.7786], ["O", 0.9471, 0.9705, 0.4609], ["O", 0.0276, 0.2138, 0.6009], ["Zr", 0.544, 0.017, 0.6915], ["O", 0.4183, 0.8786, 0.8052], ["O", 0.807, 0.1086, 0.6098], ["Zr", 0.649, 0.644, 0.9208], ["O", 0.43, 0.4339, 0.8771], ["O", 0.6098, 0.9967, 0.8406], ["O", 0.715, 0.0042, 0.9486], ["O", 0.0674, 0.6224, 0.7465], ["O", 0.8515, 0.0659, 0.8273], ["Ga", 0.1658, 0.8686, 0.8625], ["O", 0.2483, 0.0827, 0.7801], ["O", 0.0666, 0.3771, 0.5034], ["O", 0.8004, 0.9256, 0.766], ["O", 0.6281, 0.351, 0.7249], ["O", 0.9587, 0.1683, 0.5219], ["O", 0.6258, 0.6287, 0.432], ["Ga", 0.1725, 0.1375, 0.83], ["O", 0.527, 0.3604, 0.5922], ["Ga", 0.963, 0.9642, 0.7947], ["O", 0.7638, 0.6044, 0.9663], ["O", 0.8175, 0.5651, 0.5988], ["O", 0.3507, 0.3188, 0.6806], ["O", 0.8862, 0.8592, 0.9762], ["O", 0.0358, 0.7197, 0.5886], ["Zr", 0.2923, 0.1952, 0.7341], ["O", 0.8075, 0.3178, 0.7897], ["Ga", 0.9102, 0.1985, 0.803], ["O", 0.2871, 0.291, 0.4589], ["Ga", 0.7126, 0.0192, 0.802], ["Ga", 0.7815, 0.5768, 0.5467], ["O", 0.537, 0.2055, 0.9672], ["O", 0.1962, 0.7946, 0.8123], ["O", 0.1884, 0.095, 0.6868], ["Ga", 0.934, 0.823, 0.5668], ["O", 0.62, 0.4617, 0.9346], ["O", 0.0205, 0.6004, 0.4532], ["Zr", 0.3984, 0.4047, 0.8186], ["Zr", 0.4664, 0.4457, 0.7149], ["Ga", 0.9403, 0.7781, 0.9171], ["O", 0.4714, 0.109, 0.544], ["O", 0.7641, 0.3515, 0.6377], ["Zr", 0.6043, 0.125, 0.5064], ["Ga", 0.8943, 0.6575, 0.4815], ["O", 0.9423, 0.9918, 0.6848], ["O", 0.5315, 0.4458, 0.6603], ["O", 0.0357, 0.6979, 0.9559], ["O", 0.8006, 0.7007, 0.7256], ["Zr", 0.2796, 0.9327, 0.6325], ["Ga", 0.3453, 0.1913, 0.56], ["O", 0.4442, 0.9659, 0.6494], ["O", 0.6415, 0.2482, 0.9041], ["Ga", 0.8418, 0.6883, 0.6323]]}, "definitions": "The barrier for holes is the channel's valence edge less the insulator's, and that for electrons is the insulator's conduction edge less the channel's. By our own rule, the glass's valence edge passes over one filled level for every 20 anions, which in oxides usually puts it 0.2 to 0.7 eV under the highest, and with nitrogen can put it further. Its conduction edge passes over up to as many empty levels that are spread over fewer than ten atoms.", "run_times": ["r²SCAN and HSE06 on the channel's crystal in our DFT code (8 atoms): 44 s on 16 vCPUs (Intel Xeon).", "melt, quench and vibrations of the glass with PET-MAD, 6 runs (114 atoms): 2,698 to 2,878 s each on 4 vCPUs (AMD EPYC).", "r²SCAN relaxation of the glass in our DFT code, 6 runs (114 atoms): 90 to 799 s each on 16 vCPUs (AMD EPYC, Intel Xeon).", "levels of the glass in our DFT code, once with HSE06 and twice with dielectric-dependent PBE0, 6 runs (114 atoms): 331 to 737 s each on 16 vCPUs (AMD EPYC, Intel Xeon).", "melt and quench of the insulator on the channel with PET-MAD, 10 runs (247 atoms): 568 to 1,208 s each on 16 vCPUs (AMD EPYC, Intel Xeon).", "r²SCAN relaxation of the stack in our DFT code, 10 runs (247 atoms): 283 to 828 s each on 16 vCPUs (Intel Xeon)."]}